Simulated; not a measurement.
{"material": "monolayer PtS₂ on Sb(01-12)", "family": "contacts to monolayer semiconductors", "design": {"channel": "PtS2", "contact": "Sb", "face": "(01-12)"}, "system": "monolayer PtS₂ on Sb(01-12)", "channel": "PtS₂", "contact": "Sb", "contact_structure": "arsenic type", "contact_face": "(01-12)", "method": "One unstrained sheet on a slab of the contact, relaxed in r²SCAN+rVV10 by our DFT code, with 0.1 eV of Gaussian smearing, from a structure that the learned potential PET-MAD had chosen and relaxed. The Fermi level and the electrostatic potential are from r²SCAN+rVV10 single points in our DFT code. The work of separation is from r²SCAN+rVV10 single points on the whole and its two parts, in our DFT code. The free sheet's HSE06 band edges, from our DFT code, with corrections for spin–orbit coupling and the k-mesh from r²SCAN+rVV10 in VASP 6.6.1 (our patched build), are placed by the electrostatic potential at the sheet's innermost atoms. The values are the cells' weighted mean. The sheet can shift the work function even of this contact's underside, so that is taken from a single point on each bare slab, with the contact's atoms left in place, in r²SCAN+rVV10 in our DFT code. The change in the vacuum level is counted from that bare underside too, so it includes any change that the sheet makes by moving the contact's top atoms.", "check_against_measurements": {"summary": "Against published spectra of 18 monolayers on clean conductors (such as those of Bruix et al.), hole barriers were 0.20 eV off (root mean square, and 0.64 at worst), and the change from one channel to another 0.13 eV off, while three monolayer transistors' electron barriers (Xing et al. and Liu et al.) were 0.16 to 0.63 eV under the calculated ones. The change from one contact to another is much less sure: in those spectra it was 0.23 eV off, no better than predicting no change (0.20), and in devices, mostly of thicker flakes that were calculated as one sheet, it was 0.34 eV off against 0.42, a gain that rests on one laboratory's series, with only 5 of 14 large calculated changes measured at half their size or more. One more measured contact gave no result, as its relaxation didn't settle. A later comparison, with one spectrum each of MoSSe, WSSe, PtTe₂, phosphorene, arsenene and PbI₂ (such as that of Sakano et al.), was worse: their hole barriers were 0.38 eV off (0.73 for phosphorene), and a change of channel 0.41 eV, against 0.73 for predicting none. Beyond those, only the dichalcogenides of Mo and W, PtSe₂, InSe and GaSe were compared. The other properties, the metallic compounds and most of the other contacts weren't.", "properties": {"electron barrier": {"bar": "missed, with an error of 0.23 eV in a change of contact in spectra, against 0.20 for predicting no change, though it met the bar in devices and, over all the spectra, for a change of channel", "least_change_taken_as_resolved": "0.45 eV"}, "hole barrier": {"bar": "missed, with an error of 0.23 eV in a change of contact in spectra, against 0.20 for predicting no change, though it met the bar in devices and, over all the spectra, for a change of channel", "least_change_taken_as_resolved": "0.45 eV"}}, "failed": {"a barrier's change between two contacts, against spectra": "an error in a change of 0.23 eV, against a bar of 0.40 and 0.20 for predicting no change, though it beat that against devices"}}, "limits": "This is an ideal, clean and static contact to an undoped sheet, unlike a metal that is evaporated straight onto one. The free sheet's edges are moved rigidly, which leaves out the contact's screening of the gap and the mixing of their states. Barriers read from transistors can be far lower. Only pure Fe, Co and Ni have spin, and no charge density wave is looked for, though a contact's free top layer can relax into one. A thin slab's work function and the change in its vacuum level swing with its thickness, and the sheet can settle differently on each slab. Here the two slabs' changes are 0.05 eV apart (1.2% of the work function).", "definitions": "The electron barrier is the sheet's conduction edge less the Fermi level, and the hole barrier the Fermi level less its valence edge. The spacing is between the two facing planes of atoms. The work of separation parts the two without letting either relax.", "free_sheet": {"structure": "1T", "lattice_A": [3.523, 3.523], "ionisation_energy_eV": 6.964, "electron_affinity_eV": 4.313}, "values": {"electron_barrier_eV": 0.625, "hole_barrier_eV": 2.026, "work_function_of_slab_underside_eV": 4.241, "vacuum_level_change_on_adding_sheet_eV": 0.682, "rigid_work_of_separation_J_per_m2": 0.397, "spacing_between_outer_planes_A": 3.088}, "cells": [{"contact_thickness": "8 planes", "contact_strains": [0.0237, -0.0359], "area_A2": 96.75, "weight": 0.5, "values": {"electron_barrier_eV": 0.518, "hole_barrier_eV": 2.132, "work_function_of_slab_underside_eV": 4.163, "vacuum_level_change_on_adding_sheet_eV": 0.656, "rigid_work_of_separation_J_per_m2": 0.378, "spacing_between_outer_planes_A": 3.065}, "largest_force_eV_per_A": 0.015, "structure_from_learned_potential": {"cell_A": [[0.0, 6.103, 0.0], [-15.855, -3.051, 0.0], [0.0, 0.0, 28.766]], "symbols": ["Pt", "S", "S", "Pt", "S", "S", "Pt", "S", "S", "Pt", "S", "S", "Pt", "S", "S", "Pt", "S", "S", "Pt", "S", "S", "Pt", "S", "S", "Pt", "S", "S", "Sb", "Sb", "Sb", "Sb", "Sb", "Sb", "Sb", "Sb", "Sb", "Sb", "Sb", "Sb", "Sb", "Sb", "Sb", "Sb", "Sb", "Sb", "Sb", "Sb", "Sb", "Sb", "Sb", "Sb", "Sb", "Sb", "Sb", "Sb", "Sb", "Sb", "Sb", "Sb", "Sb", "Sb", "Sb", "Sb", "Sb", "Sb", "Sb", "Sb"], "positions_A": [[-16.052, 0.789, 20.509], [-16.052, 2.828, 21.759], [-14.293, 1.805, 19.255], [-12.53, 0.789, 20.511], [-12.527, 2.827, 21.76], [-10.773, 1.805, 19.258], [-14.29, 3.839, 20.506], [-14.292, 5.875, 21.766], [-12.522, 4.863, 19.267], [-9.008, 0.788, 20.51], [-9.006, 2.826, 21.764], [-7.253, 1.81, 19.264], [-10.763, 3.84, 20.505], [-10.769, 5.874, 21.765], [-8.996, 4.859, 19.262], [-5.485, 0.788, 20.508], [-5.479, 2.824, 21.766], [-3.726, 1.807, 19.268], [-7.243, 3.84, 20.512], [-7.247, 5.878, 21.765], [-5.48, 4.858, 19.259], [-1.958, 0.787, 20.504], [-1.96, 2.823, 21.764], [-0.198, 1.81, 19.269], [-3.719, 3.84, 20.507], [-3.722, 5.876, 21.758], [-1.956, 4.856, 19.251], [-3.293, 3.221, 16.126], [-0.12, 0.167, 16.138], [-9.631, 3.224, 16.131], [-6.466, 0.163, 16.133], [-12.806, 0.166, 16.129], [-9.885, 0.321, 16.144], [-6.713, 3.362, 16.138], [-0.37, 3.368, 16.137], [-13.054, 3.363, 16.142], [-3.546, 0.316, 16.146], [-0.139, 3.185, 13.265], [-12.823, 3.185, 13.265], [-6.481, 3.185, 13.265], [-3.31, 0.134, 13.265], [-9.652, 0.134, 13.265], [-6.702, 0.347, 13.25], [-3.532, 3.398, 13.25], [-13.044, 0.347, 13.25], [-9.873, 3.398, 13.25], [-0.361, 0.347, 13.25], [-12.962, 0.268, 9.866], [-9.792, 3.319, 9.866], [-3.45, 3.319, 9.866], [-0.279, 0.268, 9.866], [-6.621, 0.268, 9.866], [-3.671, 0.481, 9.877], [-0.5, 3.532, 9.877], [-10.013, 0.481, 9.877], [-6.842, 3.532, 9.877], [-13.184, 3.532, 9.877], [-9.931, 0.402, 7.017], [-6.76, 3.454, 7.017], [-0.418, 3.454, 7.017], [-13.102, 3.454, 7.017], [-3.589, 0.402, 7.017], [-0.639, 0.615, 7.0], [-13.323, 0.615, 7.0], [-6.981, 0.615, 7.0], [-3.81, 3.666, 7.0], [-10.152, 3.666, 7.0]]}, "structure_after_dft": {"cell_A": [[0.0, 6.103, 0.0], [-15.855, -3.051, 0.0], [0.0, 0.0, 28.766]], "symbols": ["Pt", "S", "S", "Pt", "S", "S", "Pt", "S", "S", "Pt", "S", "S", "Pt", "S", "S", "Pt", "S", "S", "Pt", "S", "S", "Pt", "S", "S", "Pt", "S", "S", "Sb", "Sb", "Sb", "Sb", "Sb", "Sb", "Sb", "Sb", "Sb", "Sb", "Sb", "Sb", "Sb", "Sb", "Sb", "Sb", "Sb", "Sb", "Sb", "Sb", "Sb", "Sb", "Sb", "Sb", "Sb", "Sb", "Sb", "Sb", "Sb", "Sb", "Sb", "Sb", "Sb", "Sb", "Sb", "Sb", "Sb", "Sb", "Sb", "Sb"], "positions_A": [[-16.05, 0.818, 20.554], [-16.051, 2.857, 21.797], [-14.288, 1.832, 19.304], [-12.525, 0.826, 20.563], [-12.52, 2.866, 21.81], [-10.768, 1.846, 19.308], [-14.286, 3.872, 20.554], [-14.288, 5.904, 21.805], [-12.523, 4.902, 19.313], [-9.005, 0.82, 20.553], [-9.004, 2.856, 21.801], [-7.245, 1.83, 19.303], [-10.762, 3.877, 20.556], [-10.766, 5.911, 21.811], [-8.996, 4.884, 19.3], [-5.479, 0.824, 20.557], [-5.474, 2.856, 21.81], [-3.72, 1.853, 19.314], [-7.24, 3.87, 20.555], [-7.244, 5.907, 21.799], [-5.476, 4.892, 19.308], [-1.957, 0.823, 20.552], [-1.957, 2.855, 21.807], [-0.193, 1.829, 19.303], [-3.715, 3.878, 20.563], [-3.717, 5.918, 21.811], [-1.954, 4.89, 19.302], [-3.27, 3.176, 15.943], [-0.104, 0.14, 15.956], [-9.608, 3.183, 15.952], [-6.452, 0.134, 15.953], [-12.794, 0.126, 15.944], [-9.91, 0.311, 16.241], [-6.723, 3.365, 16.238], [-0.386, 3.372, 16.236], [-13.074, 3.354, 16.244], [-3.567, 0.3, 16.246], [-0.139, 3.185, 13.365], [-12.823, 3.185, 13.365], [-6.481, 3.185, 13.365], [-3.31, 0.134, 13.365], [-9.652, 0.134, 13.365], [-6.702, 0.347, 13.077], [-3.532, 3.398, 13.077], [-13.044, 0.347, 13.077], [-9.873, 3.398, 13.077], [-0.361, 0.347, 13.077], [-12.962, 0.268, 9.697], [-9.792, 3.319, 9.697], [-3.45, 3.319, 9.697], [-0.279, 0.268, 9.697], [-6.621, 0.268, 9.697], [-3.671, 0.481, 10.002], [-0.5, 3.532, 10.002], [-10.013, 0.481, 10.002], [-6.842, 3.532, 10.002], [-13.184, 3.532, 10.002], [-9.931, 0.402, 7.146], [-6.76, 3.454, 7.146], [-0.418, 3.454, 7.146], [-13.102, 3.454, 7.146], [-3.589, 0.402, 7.146], [-0.639, 0.615, 6.803], [-13.323, 0.615, 6.803], [-6.981, 0.615, 6.803], [-3.81, 3.666, 6.803], [-10.152, 3.666, 6.803]]}}, {"contact_thickness": "10 planes", "contact_strains": [0.0237, -0.0359], "area_A2": 96.75, "weight": 0.5, "values": {"electron_barrier_eV": 0.731, "hole_barrier_eV": 1.919, "work_function_of_slab_underside_eV": 4.32, "vacuum_level_change_on_adding_sheet_eV": 0.708, "rigid_work_of_separation_J_per_m2": 0.415, "spacing_between_outer_planes_A": 3.112}, "largest_force_eV_per_A": 0.033, "structure_from_learned_potential": {"cell_A": [[0.0, 6.103, 0.0], [-15.855, -3.051, 0.0], [0.0, 0.0, 31.807]], "symbols": ["Pt", "S", "S", "Pt", "S", "S", "Pt", "S", "S", "Pt", "S", "S", "Pt", "S", "S", "Pt", "S", "S", "Pt", "S", "S", "Pt", "S", "S", "Pt", "S", "S", "Sb", "Sb", "Sb", "Sb", "Sb", "Sb", "Sb", "Sb", "Sb", "Sb", "Sb", "Sb", "Sb", "Sb", "Sb", "Sb", "Sb", "Sb", "Sb", "Sb", "Sb", "Sb", "Sb", "Sb", "Sb", "Sb", "Sb", "Sb", "Sb", "Sb", "Sb", "Sb", "Sb", "Sb", "Sb", "Sb", "Sb", "Sb", "Sb", "Sb", "Sb", "Sb", "Sb", "Sb", "Sb", "Sb", "Sb", "Sb", "Sb", "Sb"], "positions_A": [[-24.363, 1.088, 23.547], [-24.358, 3.122, 24.807], [-22.599, 2.113, 22.31], [-20.835, 1.088, 23.544], [-20.835, 3.122, 24.806], [-19.075, 2.11, 22.304], [-22.596, 4.142, 23.55], [-22.598, 6.178, 24.8], [-20.838, 5.156, 22.291], [-17.314, 1.088, 23.545], [-17.319, 3.121, 24.807], [-15.546, 2.113, 22.308], [-19.077, 4.14, 23.548], [-19.074, 6.178, 24.799], [-17.315, 5.154, 22.297], [-13.785, 1.09, 23.549], [-13.79, 3.124, 24.807], [-12.023, 2.106, 22.298], [-15.554, 4.141, 23.553], [-15.551, 6.178, 24.803], [-13.797, 5.159, 22.303], [-10.267, 1.089, 23.55], [-10.271, 3.126, 24.803], [-8.505, 2.105, 22.3], [-12.031, 4.14, 23.547], [-12.026, 6.175, 24.806], [-10.272, 5.16, 22.304], [-3.269, 3.204, 19.268], [-0.104, 0.144, 19.253], [-9.618, 3.199, 19.261], [-6.438, 0.159, 19.242], [-12.775, 0.154, 19.258], [-9.886, 0.296, 19.183], [-6.725, 3.343, 19.193], [-0.38, 3.333, 19.184], [-13.06, 3.347, 19.185], [-3.538, 0.306, 19.181], [-0.139, 3.185, 16.258], [-12.823, 3.185, 16.258], [-6.481, 3.185, 16.258], [-3.31, 0.134, 16.258], [-9.652, 0.134, 16.258], [-6.702, 0.347, 16.279], [-3.532, 3.398, 16.279], [-13.044, 0.347, 16.279], [-9.873, 3.398, 16.279], [-0.361, 0.347, 16.279], [-12.962, 0.268, 13.157], [-9.792, 3.319, 13.157], [-3.45, 3.319, 13.157], [-0.279, 0.268, 13.157], [-6.621, 0.268, 13.157], [-3.671, 0.481, 13.094], [-0.5, 3.532, 13.094], [-10.013, 0.481, 13.094], [-6.842, 3.532, 13.094], [-13.184, 3.532, 13.094], [-9.931, 0.402, 9.956], [-6.76, 3.454, 9.956], [-0.418, 3.454, 9.956], [-13.102, 3.454, 9.956], [-3.589, 0.402, 9.956], [-0.639, 0.615, 9.964], [-13.323, 0.615, 9.964], [-6.981, 0.615, 9.964], [-3.81, 3.666, 9.964], [-10.152, 3.666, 9.964], [-6.899, 0.536, 7.046], [-3.728, 3.588, 7.046], [-13.241, 0.536, 7.046], [-10.07, 3.588, 7.046], [-0.557, 0.536, 7.046], [-13.462, -2.302, 7.0], [-10.291, 0.749, 7.0], [-3.95, 0.749, 7.0], [-0.779, 3.8, 7.0], [-7.12, 3.8, 7.0]]}, "structure_after_dft": {"cell_A": [[0.0, 6.103, 0.0], [-15.855, -3.051, 0.0], [0.0, 0.0, 31.807]], "symbols": ["Pt", "S", "S", "Pt", "S", "S", "Pt", "S", "S", "Pt", "S", "S", "Pt", "S", "S", "Pt", "S", "S", "Pt", "S", "S", "Pt", "S", "S", "Pt", "S", "S", "Sb", "Sb", "Sb", "Sb", "Sb", "Sb", "Sb", "Sb", "Sb", "Sb", "Sb", "Sb", "Sb", "Sb", "Sb", "Sb", "Sb", "Sb", "Sb", "Sb", "Sb", "Sb", "Sb", "Sb", "Sb", "Sb", "Sb", "Sb", "Sb", "Sb", "Sb", "Sb", "Sb", "Sb", "Sb", "Sb", "Sb", "Sb", "Sb", "Sb", "Sb", "Sb", "Sb", "Sb", "Sb", "Sb", "Sb", "Sb", "Sb", "Sb"], "positions_A": [[-24.366, 1.017, 23.573], [-24.364, 3.048, 24.825], [-22.605, 2.038, 22.332], [-20.837, 1.018, 23.562], [-20.832, 3.046, 24.822], [-19.075, 2.036, 22.314], [-22.597, 4.071, 23.582], [-22.597, 6.112, 24.82], [-20.843, 5.085, 22.314], [-17.316, 1.017, 23.565], [-17.326, 3.046, 24.823], [-15.547, 2.038, 22.33], [-19.079, 4.068, 23.567], [-19.078, 6.108, 24.813], [-17.313, 5.082, 22.318], [-13.786, 1.019, 23.571], [-13.788, 3.052, 24.822], [-12.026, 2.034, 22.312], [-15.556, 4.07, 23.582], [-15.55, 6.11, 24.821], [-13.803, 5.087, 22.323], [-10.269, 1.016, 23.569], [-10.28, 3.054, 24.818], [-8.501, 2.032, 22.324], [-12.034, 4.068, 23.563], [-12.024, 6.101, 24.818], [-10.27, 5.086, 22.317], [-3.269, 3.2, 19.229], [-0.117, 0.151, 19.195], [-9.626, 3.202, 19.218], [-6.439, 0.148, 19.191], [-12.767, 0.15, 19.213], [-9.879, 0.341, 19.136], [-6.729, 3.395, 19.142], [-0.378, 3.391, 19.142], [-13.072, 3.392, 19.138], [-3.546, 0.34, 19.132], [-0.139, 3.185, 16.243], [-12.823, 3.185, 16.243], [-6.481, 3.185, 16.243], [-3.31, 0.134, 16.243], [-9.652, 0.134, 16.243], [-6.702, 0.347, 16.273], [-3.532, 3.398, 16.273], [-13.044, 0.347, 16.273], [-9.873, 3.398, 16.273], [-0.361, 0.347, 16.273], [-12.962, 0.268, 13.139], [-9.792, 3.319, 13.139], [-3.45, 3.319, 13.139], [-0.279, 0.268, 13.139], [-6.621, 0.268, 13.139], [-3.671, 0.481, 13.043], [-0.5, 3.532, 13.043], [-10.013, 0.481, 13.043], [-6.842, 3.532, 13.043], [-13.184, 3.532, 13.043], [-9.931, 0.402, 9.949], [-6.76, 3.454, 9.949], [-0.418, 3.454, 9.949], [-13.102, 3.454, 9.949], [-3.589, 0.402, 9.949], [-0.639, 0.615, 9.985], [-13.323, 0.615, 9.985], [-6.981, 0.615, 9.985], [-3.81, 3.666, 9.985], [-10.152, 3.666, 9.985], [-6.899, 0.536, 7.081], [-3.728, 3.588, 7.081], [-13.241, 0.536, 7.081], [-10.07, 3.588, 7.081], [-0.557, 0.536, 7.081], [-13.462, -2.302, 6.999], [-10.291, 0.749, 6.999], [-3.95, 0.749, 6.999], [-0.779, 3.8, 6.999], [-7.12, 3.8, 6.999]]}}], "notes_on_the_results": {"notes": ["in the first cell, the slab no longer has its crystal's structure, since two of its planes that were built 0.21 Å apart have changed places, and lie 0.30 Å apart", "in the second cell, the slab no longer has its crystal's structure, since two of its planes that were built 0.21 Å apart are now nearly level (0.04 Å apart)"]}, "run_times": ["starting structure from the learned potential PET-MAD, 2 runs (67 to 77 atoms): 27 to 35 s each on 16 vCPUs (AMD EPYC).", "r²SCAN+rVV10 relaxation in our DFT code, 2 runs (67 to 77 atoms): 1,026 to 1,733 s each on 16 vCPUs (AMD EPYC, Intel Xeon).", "r²SCAN+rVV10 single point in our DFT code (67 atoms): 223 s on 16 vCPUs (AMD EPYC).", "r²SCAN+rVV10 single points on the whole and its two parts in our DFT code, 2 runs (67 to 77 atoms): 278 to 347 s each on 16 vCPUs (AMD EPYC).", "r²SCAN+rVV10 single point in our DFT code (77 atoms): 105 s on 60 vCPUs (AMD EPYC).", "single point in r²SCAN+rVV10, in our DFT code, 2 runs (40 to 50 atoms): 38 to 49 s each on 16 vCPUs (AMD EPYC, Intel Xeon)."]}